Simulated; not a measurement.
{"property": "adsorption energy", "adsorbate": "BuPO3H2", "adsorbate_name": "butylphosphonic acid", "adsorbate_formula": "C4H11O3P", "surface": "bare β-Mo₂N(001)", "series": ["Adsorption of butyl compounds, BuX, on bare β-Mo₂N(001), changing the head group X"], "definition": "The energy of the slab with one adsorbate, less those of the relaxed clean slab and the free adsorbate, so that a negative one means binding. It has no zero-point, thermal or spin–orbit term.", "method": "Plane-wave PAW DFT, with a dipole correction and Gaussian smearing of 0.2 eV, extrapolated to none. r²SCAN+rVV10 relaxed the slabs at a cutoff of 570 eV with a shifted 2×2 mesh, and their energies are single points with a Γ-centred 3×3 mesh. rev-vdW-DF2 and vdW-DF2 each relaxed the lowest structure and its references again, with no search of its own (so a looser form may be lower in it) and with the slab scaled to its own lattice, at 510 eV (570 for vdW-DF2). The free adsorbate is in a box, at Γ with 0.01 eV of smearing, relaxed from a conformer that the learned potential OrbMol chose. The DFT code's cutoffs are the middle of a smooth edge, and its single points have its search for lower electronic states. The slab's runs have no spin, though r²SCAN+rVV10 would lower the clean one's free energy at this smearing by 0.04 eV by making it magnetic, which is probably an artefact.", "slab": "The slab was cut from the bulk crystal, with 4 atomic layers. The lowest 2 are held at the bulk's places. The best arrangements from annealing with the learned potential PET-MAD-S were at most 0.01 eV lower in DFT. Its cell has 64 Mo and 32 N, and one adsorbate on one side, which is 0.69 per nm².", "search": "The learned potential PET-MAD with D3 and another learned potential proposed poses from 240 starts and 48 further moves. DFT took a few steps in 11 trials, and went on to relax 3. The search was for the whole molecule, and didn't look for its reactions, whose products may lie much lower. Starts were put in contact, so a barrier may lie between the gas and a structure here.", "known_errors": "Against 5 measured energies of small molecules on RuO₂, IrO₂ and TiN, r²SCAN+rVV10 failed our check. It missed them by 0.47 eV on average (41% of their mean), mostly binding too strongly. The other methods' errors in the energies were 31% in rev-vdW-DF2, 17% in vdW-DF2 and 36% in RPBE. None of those adsorbates had P. Against the RPA on its own structures, on Cu, Ru, Mo and TiN, r²SCAN+rVV10 bound molecules more strongly by 0.42 eV on average (44%, in 38 cases), and atoms and radicals by 0.45 eV (12%, in 17). rev-vdW-DF2 did so by 21% and 13%. In 70 random cases, two searches that were at least as thorough as this one differed by over 0.05 eV in five (by up to 1.2 eV, or about 50%), and in a sixth only one of them found a minimum with the molecule whole. So a lower structure is missed in a few per cent or more. In 25 cases, 1.3 to 2 times the area moved the energy by 0.02 eV on average (1%), and 0.19 at most. On ten metallic faces two more held layers moved CO's and O's energies by 0.06 eV on average (2%), and by 0.13 at most.", "notes": ["The energies here count from a higher, metastable form."], "doubts": ["Some of these results are doubtful; see the notes after them."], "adsorption_energy_eV": {"r²SCAN+rVV10": -2.86, "rev-vdW-DF2": -2.67, "vdW-DF2": null}, "why_null": {"vdW-DF2": "It didn't keep this form in that functional. It is split into C4H10O2P (bonded to the surface's Mo) and OH (bonded to the surface's Mo). Within the adsorbate 1 P–O bond opened."}, "agreement": "The 2 functionals agree on the sign. They span 0.19 eV, or 7% of r²SCAN+rVV10's value.", "lower_product_from_another_start": {"about": "So in r²SCAN+rVV10 the whole adsorbate is at best metastable. The barrier to this wasn't calculated and may be high, and other products may lie lower.", "binding": "It is split into C4H10O2P (bonded to the surface's Mo) and OH (bonded to the surface's Mo). Within the adsorbate 1 P–O bond opened.", "energy_from_the_same_zero_eV": {"r²SCAN+rVV10": -3.19, "rev-vdW-DF2": -2.91, "vdW-DF2": -2.59}}, "in_r²SCAN+rVV10": {"geometry": {"about": "A bond here is a distance within 0.4 Å of the sum of two covalent radii, or 0.3 Å with H.", "binding": "3 of its O are each bonded to 1 Mo of the surface; its P is bonded to 1 Mo of the surface.", "bonds_to_the_surface": {"adsorbate O (which had bonds to 1 P) to surface Mo (which had 3 N among its neighbours)": {"ang": [2.06], "bond_index_ICOBI": [0.51]}, "adsorbate O (which had bonds to 1 H and 1 P) to surface Mo (which had 2 N among its neighbours)": {"ang": [2.14, 2.15], "bond_index_ICOBI": [0.41, 0.4]}, "adsorbate P (which had bonds to 1 C and 3 O) to surface Mo (which had 3 N among its neighbours)": {"ang": [2.63], "bond_index_ICOBI": [0.48]}}, "height_of_its_lowest_O_over_the_outermost_Mo_and_N_ang": 1.86, "its_most_changed_bonds_free_and_adsorbed_ang": {"P–O": [[1.604, 1.927], [1.601, 1.911], [1.468, 1.594]], "P–C": [[1.787, 1.836]]}, "largest_move_in_the_slab_but_for_H_ang": {"Mo": 0.2}, "shortest_distance_to_its_periodic_images_ang": 6.39}, "parts_of_the_energy_eV": {"straining_the_slab": 0.41, "straining_the_adsorbate": 6.04, "between_its_periodic_images_without_the_slab": 0.01, "joining_the_two_in_those_shapes": -9.32}, "rVV10's_term_within_the_whole_eV": -0.66, "bader_charges_e": {"net_on_the_adsorbate's_atoms": -1.17, "at_its_closest_bonds_before_and_after": {"adsorbate O (which had bonds to 1 P)": [-1.54, -1.45], "adsorbate O (which had bonds to 1 H and 1 P)": [-1.4, -1.23], "surface Mo (which had 2 N among its neighbours)": [0.62, 0.9], "adsorbate P (which had bonds to 1 C and 3 O)": [3.63, 2.06]}}, "dipole_of_the_free_adsorbate_debye": 1.45, "work_function_clean_and_covered_eV": [3.79, 3.65], "d_band_centre_of_the_clean_site_from_the_fermi_level_eV": {"Mo": -0.35}, "other_relaxed_structures": [{"binding": "2 of its O are each bonded to 1 Mo of the surface.", "closest_bonds": ["adsorbate O (which had bonds to 1 P) to surface Mo (which had 3 N among its neighbours), 2.15 Å", "adsorbate O (which had bonds to 1 H and 1 P) to surface Mo (which had 2 N among its neighbours), 2.46 Å"], "energy_from_the_same_zero_eV": -2.01}], "structure": {"about": "In Å, from the slab's nearest atom, with z along the outward normal.", "cell_ang": [[12.014, 0.0, 0.0], [0.0, 12.014, 0.0], [0.0, 0.0, 30.0]], "adsorbate": ["C 4.07 -4.85 5.38", "C 3.16 -3.63 5.31", "C 2.86 -3.22 3.88", "C 1.95 -2.00 3.77", "P 1.62 -1.62 2.00", "O 0.50 -0.50 1.93", "O 2.92 -0.22 1.97", "O 0.20 -2.92 1.96", "H 3.61 -5.70 4.87", "H 5.03 -4.65 4.88", "H 4.28 -5.14 6.41", "H 3.63 -2.79 5.84", "H 2.22 -3.84 5.83", "H 3.81 -3.01 3.36", "H 2.40 -4.06 3.34", "H 0.99 -2.19 4.26", "H 2.41 -1.13 4.23", "H 2.47 0.54 2.36", "H -0.56 -2.46 2.35"], "nearest_atoms_of_the_slab": ["Mo 0.00 0.00 0.00", "Mo -0.07 -3.00 -0.16", "Mo 3.00 0.06 -0.16", "Mo 2.82 -2.83 0.00", "N -1.59 -1.47 0.13", "N 1.47 1.59 0.14", "N 1.46 -4.52 0.14", "N 4.52 -1.46 0.14", "Mo -3.13 -2.98 -0.08", "Mo 2.98 3.13 -0.08", "Mo -0.06 -6.02 -0.08", "Mo 6.02 0.06 -0.08", "Mo 1.43 -1.44 -1.83"]}}, "as_the_other_functionals_relaxed_it": {"rev-vdW-DF2": {"lattice_longer_by_percent": 0.3, "bond_from_its_O_to_Mo_ang": 2.06}}, "orbital_levels_from_the_vacuum_eV": {"about": "An empty level within 1.2 eV of the vacuum is left out.", "r²SCAN+rVV10": {"free_adsorbate": {"highest_filled": -7.17}}}, "notes_on_the_results": {"doubts": ["It counts as whole, but has 2 P–O bonds stretched by over 18%, and so has gone part of the way to a reaction."]}, "runs_below": "They are those on the slab with its adsorbate, and any that ran out of memory. The references' had like inputs, and are left out with their warnings. The first steps were stopped after six on purpose, which the DFT code can call a failure.", "run_times": ["relaxations with a learned potential, and not DFT (115 atoms): 50 s on one shared H100.", "search for poses with the learned potential PET-MAD-S 1.6.0 and D3 (115 atoms): 1,436 s on 16 vCPUs (AMD EPYC).", "r²SCAN+rVV10 first steps from several poses in the DFT code, 4 runs (115 atoms): 388 to 1,553 s each on 8 vCPUs (AMD EPYC).", "r²SCAN+rVV10 relaxation, 3 runs (115 atoms): 1,007 to 1,541 s each on 8 vCPUs (AMD EPYC).", "r²SCAN+rVV10 single point, 3 runs (115 atoms): 328 to 1,348 s each on 16 vCPUs (AMD EPYC, Intel Xeon).", "rev-vdW-DF2 relaxation, 2 runs (115 atoms): 555 to 1,180 s each on 8 vCPUs (AMD EPYC).", "rev-vdW-DF2 single point, 2 runs (115 atoms): 98 to 229 s each on 16 vCPUs (AMD EPYC, Intel Xeon).", "run in the DFT code that needed more memory, 2 runs: 195 to 225 s each on 8 vCPUs (AMD EPYC).", "vdW-DF2 relaxation, 2 runs (115 atoms): 835 to 857 s each on 16 vCPUs (AMD EPYC).", "vdW-DF2 single point, 2 runs (115 atoms): 142 to 258 s each on 16 vCPUs (AMD EPYC, Intel Xeon)."]}